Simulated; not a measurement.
{"formula": "Ba2ZnMoN4", "space_group": "Pmmn", "property": "relaxed structure and formation energy", "method": {"name": "r²SCAN", "program": "dft", "known_error": "On compounds other than oxides and halides in our tests, it missed measured formation enthalpies by 0.06 eV per atom and volumes by 1.6% on average. Its competing phases and elements may have used any of our builds. Put on one zero, their energies agreed within 0.13 meV per atom in nine of ten, but about one magnetic run in fifty ended in another state."}, "notes": ["A learned potential took the relaxation's first steps, and DFT finished it. No distortion of lower symmetry was looked for, except any that an order of spins or orbitals brings, so the crystal may be unstable against one.", "The hull is built from a list of measured and predicted phases of these elements, in the same method. Most of those were relaxed by a learned potential and then loosely by DFT, which in a few left the potential's cell as it was.", "In our tests the cohesive energies of 22 transition metals missed by 0.4 eV per atom on average, and a compound carries its elements' errors in proportion.", "A label such as N1 counts that element's sites, in the structure's order.", "The formation energy is relative to bcc Ba, hcp Zn, bcc Mo and N₂ molecules.", "Our list of phases has no other structure of this formula, so none was compared.", "The gap in r²SCAN is typically 20 to 30% too narrow, by our tests."], "caution": "Some of these results are doubtful; see the notes after them.", "values": {"formation_energy_eV_per_atom": -0.818, "energy_above_hull_meV_per_atom": 23, "cohesive_energy_eV_per_atom": 4.61, "band_gap_eV": 1.44, "gap_is_direct": true, "least_direct_gap_eV": 1.44, "density_g_per_cm3": 5.88, "volume_Å3_per_atom": 17.37, "magnetic_order": "none", "dimensions_of_bonding": 3, "is_polar": false, "nearest_neighbours_Å": {"Mo–N": 1.84, "Zn–N": 2.04, "Ba–N": 2.7}, "neighbours": {"Ba": "7 N at 2.70 to 3.04 Å", "Zn": "4 N (2 at 2.04 and 2 at 2.12 Å) [ZnN₄, with angles of 97, 106 and 129°]", "Mo": "4 N (2 at 1.84 and 2 at 1.89 Å) [MoN₄ tetrahedron, angles 106 to 119°]", "N1": "1 Mo at 1.89 Å, 1 Zn at 2.12 Å (Mo–N–Zn 124°) and 3 Ba (1 at 2.70 and 2 at 3.04 Å)", "N2": "1 Mo at 1.84 Å, 1 Zn at 2.04 Å (Mo–N–Zn 176°) and 4 Ba (2 at 2.84 and 2 at 2.89 Å)"}, "shortest_distances_of_other_pairs_Å": {"Ba–Mo": 3.37, "Ba–Zn": 3.44, "Ba–Ba": 3.52, "Zn–Mo": 3.55}, "lowest_mixture_of_other_formulas": [{"formula": "Ba3MoN4", "space_group": "Pbca", "share_of_atoms": 0.667, "formation_energy_eV_per_atom": -1.083, "structure_is_from": "the Materials Project"}, {"formula": "Zn3MoN4", "space_group": "Pmn2_1", "share_of_atoms": 0.333, "formation_energy_eV_per_atom": -0.358, "structure_is_from": "the Materials Project"}], "energy_above_that_mixture_meV_per_atom": 23}, "structure": {"origin_choice": 2, "cell": {"a": 6, "b": 7.089, "c": 6.535}, "sites": [["Ba", "4e", 0.25, 0.5018, 0.2431], ["Zn", "2a", 0.25, 0.25, 0.6925], ["Mo", "2b", 0.25, 0.75, 0.6832], ["N", "4e", 0.25, 0.5206, 0.8311], ["N", "4f", 0.5054, 0.25, 0.4866]], "relaxed_in": "r²SCAN", "before_relaxation": {"source": "a calculated one from the Alexandria database", "space_group": "Pmmn", "origin_choice": 2, "cell": {"a": 6.053, "b": 7.206, "c": 6.584}, "sites": [["Ba", "4e", 0.25, 0.5013, 0.2452], ["Zn", "2a", 0.25, 0.25, 0.6946], ["Mo", "2b", 0.25, 0.75, 0.6843], ["N", "4e", 0.25, 0.5218, 0.8324], ["N", "4f", 0.5049, 0.25, 0.4866]]}}, "notes_on_the_results": {"notes": ["In a separate calculation of its elastic constants at 0 K, a strain lowered the structure's energy, so it came out mechanically unstable. These values are for it undistorted.", "Through its 7 N, Ba shares edges with 6 Ba, 3 Zn and 3 Mo, and corners with 6 Ba, 1 Zn and 1 Mo. Through its 4 N, Zn shares edges with 6 Ba, and corners with 2 Ba and 4 Mo. Through its 4 N, Mo shares edges with 6 Ba, and corners with 2 Ba and 4 Zn.", "No moments survive from a start with parallel spins.", "The band gap is direct, at the zone-boundary point k = (0, 0, 0.5). The valence bands are as high at a point near k = (0.15, 0, 0.5), to within 0.01 eV. Here k is in the reciprocal axes of the conventional cell."]}, "run_times": {"relaxation_and_ground_state": ["The learned potential PET-MAD, first guess at the structure, which DFT may not use (16 atoms): 15 s on 4 vCPUs (AMD EPYC).", "r²SCAN single point, 2 runs (16 atoms): 13 s (36 k-points, spin-polarised) and 18 s (150 k-points) on 4 vCPUs (AMD EPYC).", "r²SCAN relaxation (16 atoms, 36 k-points, 6 steps): 13 s on 4 vCPUs (AMD EPYC).", "r²SCAN single point with band energies (16 atoms, 36 k-points, bands at 72 k-points): 9 s on 16 vCPUs (AMD EPYC).", "r²SCAN single point with band energies, 2 runs (16 atoms, 36 k-points): 11 s (bands at 10 k-points) and 17 s (bands at 28 k-points) on 4 vCPUs (AMD EPYC).", "Together these used 8.2 vCPU-minutes."]}}